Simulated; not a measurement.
{"formula": "SrBi2O4", "space_group": "C2/m", "property": "point defect", "of": {"defect": "Tm on Bi's site", "site": ["Bi", "4i", 0.4248, 0, 0.7258]}, "method": {"name": "r²SCAN+rVV10 supercell at one k-point, searched from several starting structures in PBEsol, corrected for its size, and set against HSE06's band edges, with the 4f electrons of Tm held in the core, as many as Tm³⁺ has", "program": "VASP 6.6.1, with our DFT code for the band edges and the permittivity, and pydefect 0.10.1 for the correction", "known_error": "This sort of defect wasn't checked systematically, but donors' levels deeper than 0.1 eV were 0.4 eV from measured ones on average, and anion vacancies' 0.6 eV; any level at which the 4f shell of Tm gains or loses an electron is missing, and so is any charge that needs one; formation energies were 0.5 eV off for Schottky and Frenkel pairs, nearly all in halides, and a like calculation of neutral oxygen vacancies was 0.8 eV off."}, "notes": ["An electron that might trap itself beside it wasn't sought. This Tm has no valence electron left to give once the defect's charge is 0, so at +2 the further holes are on the host's atoms. Only the nearest neighbours are listed, so longer bonds may be left out. An element's sites are numbered in the order in which the structure lists them.", "The remaining notes are on the crystal's structure and ground state.", "Without spin–orbit coupling, a wide gap in r²SCAN+rVV10 of an oxide of Bi is typically within about 10% of the measured edge of absorption.", "With spin–orbit coupling a gap in r²SCAN+rVV10 is usually too narrow, so it needn't be nearer the real one than the gap without."], "caution": "Some of these results are doubtful; see the notes after them.", "values": {"stable_charges": null, "transition_levels": null, "formation_energy_with_fermi_level_at_valence_band_top_eV": null, "formation_energy_with_fermi_level_in_mid_gap_eV": null}, "structure": {"cell": {"a": 19.22, "b": 4.328, "c": 5.991, "beta": 93.55}, "sites": [["Sr", "4i", 0.2349, 0, 0.2605], ["Bi", "4i", 0.101, 0, 0.8121], ["Bi", "4i", 0.4248, 0, 0.7258], ["O", "4i", 0.0914, 0, 0.1713], ["O", "4i", 0.2056, 0, 0.8501], ["O", "4i", 0.3267, 0, 0.5764], ["O", "4i", 0.4057, 0, 0.0739]], "relaxed_in": "r²SCAN+rVV10", "starting_structure": "a calculated one from the Materials Project"}, "ground_state": {"method": "r²SCAN+rVV10", "program": "our DFT code", "energy_above_hull_meV_per_atom": 0, "magnetic_order": "none"}, "notes_on_the_results": {"notes": ["Charges from +2 to −2 were calculated, in a supercell of 56 atoms whose images lie 10.5 Å apart. There, at one mean-value k-point, away from Γ, VASP relaxed 42 defect structures with PBEsol, and then, with r²SCAN+rVV10, the best at each charge that the defect held. A relaxation stops, often at its first step in the second functional, once it is predicted to gain under 4 meV more in the first or 8 meV in the second, and that gain is counted. One that runs out of steps may have up to 50 meV left. The size correction (after Kumagai and Oba) uses a static permittivity of 9 to 26 by axis. Each of two sites of Bi had its own search through the charges. The numbers here are for the site Bi2, on which the defect costs least in PBEsol at a charge of 0.", "The band edges are HSE06's, by our DFT code, 3.7 eV apart. Aligned by the mean electrostatic potential, HSE06's valence-band top lies 0.52 eV below r²SCAN+rVV10's, and its conduction-band bottom 0.18 eV above r²SCAN+rVV10's, whose gap is 3.03 eV with the supercell's settings. These values leave out spin–orbit coupling, which narrows the ground state's gap by 0.17 eV. Unless it is said below, a deep level stays put while those edges move, so its depth changes by that edge's shift.", "The defect's levels aren't settled, since at a charge of −2 the whole cell rearranged. Started from the same rearrangement, the perfect supercell gains nothing that matters in PBEsol, so the rearrangement is the defect's own, and reaches too far for this cell.", "The study goes on without counting those runs of the defect, so none of the numbers below is settled. That leaves no calculated state at a charge of −2, though one there may be stable. It may lie far lower, so any formation energy below may be far too high, and any charge beyond those that were calculated is a guess. As the Fermi level rises through the gap, the defect's charge goes from +2 to +1, then 0. (+2/+1) isn't settled: it comes out 0.41 eV above the valence-band top and 3.32 eV below the conduction-band bottom, but would move towards the trapped hole's level by as much as that one is too deep. The crossing (+2/0) doesn't depend on that, and lies 0.64 eV above the valence-band top. (+1/0) lies 0.87 eV above the valence-band top and 2.86 eV below the conduction-band bottom: its hole traps itself on a single O (one with 3 Sr and 1 Tm neighbours). That comes from the closed shell's own orbital, counted from the band edge, which avoids the self-interaction that spreads such a carrier. This level moves with that edge, so HSE06's shift is no part of its depth. This study doesn't try the perfect crystal, which may trap a hole as deeply by itself.", "At a charge of 0, it has 4 O at 2.06 to 2.20 Å, where Bi had 4 O at 2.04 to 2.28 Å, and lies 0.3 Å off the site. At a charge of +2, it has 5 O at 2.05 to 2.22 Å, where Bi had 4 O at 2.04 to 2.28 Å, and lies 0.6 Å off the site, and one O atom has moved 1.3 Å off its site, and two O have formed a bond of 1.52 Å. At a charge of +1 the defect has the trapped hole. 80% of its orbital is on one O. The O's bond to Tm, of 2.06 Å, lengthens by 0.15 Å, and its 3 bonds to Sr, of 2.58 to 2.74 Å, lengthen by between 0.12 and 0.27 Å. The O moves 0.20 Å relative to those neighbours.", "Formation energy, not settled: 1.57 eV with the Fermi level in mid-gap (0.30 eV at the valence-band top and 1.57 eV at the conduction-band bottom), under the conditions of growth that favour the defect most, with chemical potentials, counted from the elements at 0 K, of −6.67 eV for Tm and 0.00 eV for Bi, in equilibrium with solid SrTm₂O₄ from the Materials Project.", "At a charge of +1 the defect can capture an electron from the conduction-band bottom, which frees 2.86 eV. Its luminescence isn't settled, since its levels aren't, so these numbers are only for information. The atoms then move, by 4.7 amu^½ Å in mass-weighted distance, and give 0.91 eV to phonons, so the emission peaks at 1.96 eV. Of that relaxation, 0.29 eV is the correction for the cell's size, mostly for the ions' polarisation beyond it. The motion and its forces are only those within the cell. By the forces that set off that motion, the phonons' mean energy is 35 meV, and so the Huang–Rhys factor is 26. That makes the band 0.42 eV wide at half its height in the cold, and 0.55 eV at 300 K. The two states' parabolas cross 1.1 eV up, which is the classical barrier to capture without light. Any error in HSE06's gap passes into these energies.", "At a charge of +2 and −2 at least one starting structure didn't settle, or rearranged the whole cell, and is left out. The 4f electrons of Tm are held in the core, so any band edge, level or trapping that they would bring is left out.", "The levels on the other site are only for information, and are from r²SCAN+rVV10's energies, counted from HSE06's valence-band top. On Bi1 it costs 0.32 eV more in mid-gap, and has (+2/+1) unsettled at 0.07 eV; (+1/0) at 0.86 eV.", "These further numbers aren't settled. A state at a charge of −2 isn't counted, since the whole cell rearranged. If it is counted, then by r²SCAN+rVV10's own states, at +2, +1, 0 and −2, without the trapped one, (0/−2) lies 0.76 eV below the conduction-band bottom."]}, "run_times": {"this_property": ["Our DFT code, r²SCAN single point, 2 runs (14 atoms): 7 s (36 k-points) and 18 s (160 k-points) on 4 vCPUs (AMD EPYC).", "Our DFT code, r²SCAN single point with band energies (14 atoms, 36 k-points, bands at 94 k-points): 7 s on 16 vCPUs (AMD EPYC).", "Our DFT code, r²SCAN single point with band energies, 3 runs (14 atoms): from 8 s (100 k-points, bands at 4 k-points) to 13 s (36 k-points, bands at 32 k-points) on 4 vCPUs (AMD EPYC), summing to 32 s.", "Our DFT code, HSE06 single point with band energies (14 atoms, 25 k-points, bands at 9 k-points): 52 s on 16 vCPUs (AMD EPYC).", "Our DFT code, r²SCAN DFPT Γ-point phonons, permittivity and Born charges with their ground state (14 atoms, 36 k-points, further k-points of its own for the field's response): 56 s on 4 vCPUs (AMD EPYC 9R45).", "pydefect, finite-size charge corrections, 55 runs: 2 to 4 s each on 4 vCPUs, summing to 2.2 min.", "Its runs, timed or not, include those on the perfect crystal, and any on an element, but not those behind its hull of competing phases."]}}